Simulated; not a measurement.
{"formula": "PrPt", "space_group": "Pnma", "property": "relaxed structure and ground state", "method": {"name": "r²SCANh", "program": "our DFT code", "in_general": "The crystal is relaxed with density functional theory in our DFT code, a plane-wave PAW code, using r²SCANh, a hybrid of r²SCAN with a tenth of exact exchange, with spin. DFT starts from a learned potential's guess (PET-MAD or PET-OMat) where that lies near the starting structure, and from the starting structure too where the guess goes far. A few collinear magnetic orders are tried wherever a moment survives, and the relaxation keeps the starting symmetry unless such an order lowers it. All this is at 0 K, for perfectly ordered crystals, without zero-point energy, spin–orbit coupling, a Hubbard U or long-range dispersion forces. Here r²SCAN relaxes each crystal first and searches its magnetic orders. r²SCANh then relaxes it again on a coarser k-mesh, and its energy is corrected to the usual mesh by the change that r²SCAN shows between the two. That leaves an error of about 2 meV per atom in an insulator, and up to 20 in a metal. Where both functionals give a crystal no moments and a gap of over 0.15 eV, and r²SCAN shows that the coarser mesh displaces its structure, that is corrected in the same way.", "caveats": ["Holding 4f in the core can leave false steps in formation energy against La and Lu, which keep it in the valence. We haven't measured them in r²SCANh. A frozen 4f shell overstates the lanthanides' contraction. In our r²SCAN tests against measured cells, insulators' volumes were typically 2% too large with Pr or Nd and 1 to 2% too small with Dy to Tm, against 0.5% too large with Y, La or Lu.", "Our PAW files hold the 4f electrons of Pr in the core, as those of a trivalent ion, so its 4f moments and levels are left out unless a method treats that shell by name."]}, "notes": ["Pr is calculated as trivalent, with its 4f electrons held in the core, so their moment and levels are left out. Its PAW file is pslibrary's, regenerated by Quantum ESPRESSO 7.5's atomic code with an added f projector that was set by agreement with VASP.", "Holding 4f in the core can leave false steps in formation energy against La and Lu, which keep it in the valence. We haven't measured them in r²SCANh. A frozen 4f shell overstates the lanthanides' contraction. In our r²SCAN tests against measured cells, insulators' volumes were typically 2% too large with Pr or Nd and 1 to 2% too small with Dy to Tm, against 0.5% too large with Y, La or Lu.", "r²SCANh began from r²SCAN's result, and ran on a coarser k-mesh. Its energy is corrected to the usual mesh by the change that r²SCAN shows between the two, which in a metal leaves it uncertain by 5 to 20 meV per atom."], "values": {"volume_Å3_per_atom": 24.59, "density_g_per_cm3": 11.34, "formation_energy_eV_per_atom": -1.27, "band_gap_eV": 0.0, "magnetic_order_without_4f_moments": "none"}, "structure": {"cell": {"a": 7.393, "b": 4.644, "c": 5.731}, "sites": [["Pr", "4c", 0.1821, 0.25, 0.139], ["Pt", "4c", 0.0433, 0.25, 0.6512]], "relaxed_in": "r²SCANh", "starting_structure": "a calculated one from the Materials Project", "before_relaxation": {"space_group": "Pnma", "cell": {"a": 7.418, "b": 4.619, "c": 5.744}, "sites": [["Pr", "4c", 0.1831, 0.25, 0.1381], ["Pt", "4c", 0.0444, 0.25, 0.6525]]}}, "notes_on_the_results": {"notes": ["Relaxed PrPt: space group Pnma, 8 atoms in the primitive cell, 24.59 Å³ per atom, 11.34 g/cm³", "Neighbours: Pr has 7 Pt at 2.98 to 3.15 Å and 8 Pr (4 at 3.82, 2 at 3.90 and 2 at 3.91 Å). Pt has 2 Pt at 2.97 Å and 7 Pr at 2.98 to 3.15 Å.", "Formation energy: −1.270 eV per atom, from double hcp Pr (space group P6_3/mmc) and fcc Pt (space group Fm-3m, ferromagnetic in the lowest state that our search found in r²SCANh, unlike the real metal).", "Magnetism: no moments. Pr's 4f moment is left out, since its 4f electrons are held in the core. No lower state with moments came from a search in r²SCAN, or from a start with high spins in r²SCANh.", "r²SCAN had relaxed the crystal to 24.63 Å³ per atom.", "Band gap (r²SCANh): none, so it is a metal."]}, "run_times": {"this_calculation": ["Our DFT code, r²SCAN single point, 7 runs (8 atoms): from 5 s (90 k-points) to 28 s (480 k-points) on 4 vCPUs (AMD EPYC), summing to 1.9 min.", "Our DFT code, r²SCAN relaxation, 2 runs (8 atoms, 5 steps): 8 s (200 k-points) and 14 s (480 k-points) on 16 vCPUs (AMD EPYC).", "Our DFT code, r²SCANh single point, 3 runs (8 atoms, 90 k-points): from 76 s to 4.0 min (spin-polarised) on 16 vCPUs (AMD EPYC), summing to 9.2 min.", "Our DFT code, r²SCANh relaxation (8 atoms, 90 k-points, 5 steps): 4.3 min on 16 vCPUs (AMD EPYC).", "Together these used 3.8 vCPU-hours."]}}